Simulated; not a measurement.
{"formula": "CaZn2N2", "space_group": "P-3m1", "property": "relaxed structure and ground state", "method": {"name": "BLYP", "program": "dft", "in_general": "The crystal is relaxed with density functional theory in a plane-wave PAW code, using BLYP, a GGA functional, with spin. DFT starts from a learned potential's guess (PET-MAD or PET-OMat) where that lies near the starting structure, and from the starting structure too where the guess goes far. A few collinear magnetic orders are tried wherever a moment survives, and the relaxation keeps the starting symmetry unless such an order lowers it. All this is at 0 K, for perfectly ordered crystals, without zero-point energy, spin–orbit coupling, a Hubbard U or long-range dispersion forces."}, "structure": {"cell": {"a": 3.511, "c": 6.156}, "sites": [["Ca", "1a", 0, 0, 0], ["Zn", "2d", "1/3", "2/3", 0.3581], ["N", "2d", "1/3", "2/3", 0.7423]], "relaxed_in": "BLYP", "starting_structure": "a calculated one from the Materials Project", "before_relaxation": {"space_group": "P-3m1", "cell": {"a": 3.446, "c": 5.99}, "sites": [["Ca", "1a", 0, 0, 0], ["Zn", "2d", "1/3", "2/3", 0.362], ["N", "2d", "1/3", "2/3", 0.7384]]}}, "values": {"volume_Å3_per_atom": 13.14, "density_g_per_cm3": 5.02, "formation_energy_eV_per_atom": -0.36, "band_gap_eV": 0.61, "least_direct_gap_eV": 0.61, "magnetic_order": "none"}, "notes_on_the_results": {"notes": ["Relaxed CaZn₂N₂: space group P-3m1, 5 atoms in the primitive cell, 13.14 Å³ per atom, 5.02 g/cm³", "Neighbours: Ca has 6 N at 2.57 Å and 6 Zn at 2.99 Å [CaN₆ octahedron, angles 86 to 94°]. Zn has 4 N (3 at 2.12 and 1 at 2.36 Å), 3 Zn at 2.68 Å and 3 Ca at 2.99 Å [ZnN₄ tetrahedron, uneven bonds]. N has 4 Zn (3 at 2.12 and 1 at 2.36 Å) and 3 Ca at 2.57 Å. The shortest Ca–Ca distance is 3.51 Å.", "Formation energy: −0.360 eV per atom, from fcc Ca (space group Fm-3m), hcp Zn (space group P6_3/mmc) and N₂ molecules.", "Magnetism: no moments survive from a start with parallel spins.", "Band gap (BLYP): 0.61 eV, direct, at Γ."]}, "run_times": {"this_calculation": ["BLYP single point, 2 runs (5 atoms): 3 s (196 k-points, spin-polarised) and 3 s (648 k-points) on 4 vCPUs (AMD EPYC).", "BLYP relaxation (5 atoms, 375 k-points, 6 steps): 4 s on 4 vCPUs (AMD EPYC).", "BLYP single point with band energies, 2 runs (5 atoms, 375 k-points): 3 s (bands at 4 k-points) and 5 s (bands at 237 k-points) on 4 vCPUs (AMD EPYC).", "Together these used 72 vCPU-seconds."]}}